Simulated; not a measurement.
{"formula": "BaSc2(SeO3)4", "space_group": "P-1", "property": "band gap under pressure", "method": {"name": "r²SCAN, from cells of slightly less and more volume with the shape and atoms relaxed, at 0 K", "program": "dft", "known_error": "In our tests of r²SCAN on nine mostly stiff crystals without moments, the gap's dE/d ln V was on average 1.0 eV from the measured one and its dE/dP 7 meV per GPa, though a soft crystal's error per GPa can be many times that."}, "notes": ["The remaining notes are on the crystal's structure and ground state.", "The gap in r²SCAN is typically 20 to 30% too narrow, by our tests."], "caution": "Some of these results are doubtful; see the notes after them.", "structure": {"cell": {"a": 5.374, "b": 7.079, "c": 7.975, "alpha": 85.67, "beta": 89.52, "gamma": 85}, "sites": [["Ba", "1a", 0, 0, 0], ["Sc", "1b", 0, 0, 0.5], ["Sc", "1e", 0.5, 0.5, 0], ["Se", "2i", 0.0063, 0.5479, 0.735], ["Se", "2i", 0.4766, 0.1992, 0.687], ["O", "2i", 0.0231, 0.7119, 0.5721], ["O", "2i", 0.16, 0.6424, 0.8936], ["O", "2i", 0.2459, 0.9359, 0.2999], ["O", "2i", 0.2744, 0.03, 0.6782], ["O", "2i", 0.2976, 0.4155, 0.2095], ["O", "2i", 0.4368, 0.241, 0.895]], "relaxed_in": "r²SCAN", "starting_structure": "a calculated one from the Open Quantum Materials Database"}, "values": {"gap_slope_with_pressure_meV_per_GPa": 17.3, "gap_slope_with_log_volume_eV": -0.65, "least_direct_gap_slope_with_log_volume_eV": 1.08, "hydrostatic_bulk_modulus_GPa": 37.4}, "ground_state": {"method": "r²SCAN", "program": "dft", "energy_above_hull_meV_per_atom": 0, "band_gap_eV": 4.53, "magnetic_order": "none"}, "notes_on_the_results": {"notes": ["With 2% less and more volume (steps of 0.02 in ln V), and the shape and atoms relaxed, the pressure changes by +0.79 and −0.71 GPa, which is a bulk modulus of 37.4 GPa. Each 1% of volume changes a by 0.11%, b by 0.62% and c by 0.21%, and the angles too.", "The r²SCAN gap changes by +14 meV when squeezed and by −12 meV when stretched, so dE/d ln V is −0.65 eV and dE/dP is 17.3 meV per GPa.", "The least direct gap changes by −20 meV when squeezed and by +23 meV when stretched, so its dE/d ln V is 1.08 eV and its dE/dP is −28.8 meV per GPa.", "A slope of under 1 eV in the volume is within the method's error, so even its sign is unsure."]}, "run_times": {"this_property": ["r²SCAN relaxation in a fixed cell, 9 runs (19 atoms, 144 k-points): from 24 s (4 steps) to 45 s (5 steps) on 16 vCPUs (AMD EPYC), summing to 5.3 min.", "r²SCAN single point with band energies, 3 runs (19 atoms, 36 k-points): from 9 s to 13 s (both of those: bands at 68 k-points) on 16 vCPUs (AMD EPYC), summing to 32 s.", "Together these used 94 vCPU-minutes."]}}